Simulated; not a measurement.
{"formula": "YMgPt4Si2", "space_group": "Amm2", "property": "Bader charges", "method": {"name": "r²SCAN, with Bader's analysis of the density", "program": "our DFT code", "known_error": "In our tests on over 100 crystals, our DFT code's and VASP's mean charges of an element differed by 0.01 e in the median, and by about 0.3 e at most, in perchlorates, where our DFT code's match a calculation with all the electrons."}, "notes": ["Sites are numbered by element in the order of the structure's list, and are given only where an element's atoms differ by 0.05 e or more.", "A Bader charge is not an oxidation state: in a salt it's usually smaller, and in an alloy it also counts how the atoms share the space.", "Our own script averages the atoms' charges, and gives any maximum of the density on a bond between two like atoms of a non-metal or metalloid to those atoms.", "Electrons between the atoms, as in an electride, count as an atom's unless the density has a maximum there.", "The values leave out spin–orbit coupling."], "values": {"mean_charges_e": {"Y": 1.79, "Mg": 1.66, "Pt": -1.29, "Si": 0.85}, "charges_of_unlike_sites_e": {"Pt1": -1.33, "Pt2": -1.25, "Si1": 0.74, "Si2": 0.97}, "mean_basin_volumes_Å3": {"Y": 13.3, "Mg": 5.8, "Pt": 22.8, "Si": 11.1}}, "structure": {"cell": {"a": 7.032, "b": 3.695, "c": 10.18}, "sites": [["Y", "2a", 0, 0, 0], ["Mg", "2b", 0.5, 0, 0.0881], ["Pt", "4c", 0.2042, 0, 0.6924], ["Pt", "4c", 0.3025, 0, 0.4087], ["Si", "2a", 0, 0, 0.2814], ["Si", "2b", 0.5, 0, 0.8143]], "relaxed_in": "r²SCAN", "starting_structure": "a calculated one from the Open Quantum Materials Database"}, "ground_state": {"method": "r²SCAN", "program": "our DFT code", "energy_above_hull_meV_per_atom": 74, "magnetic_order": "none"}, "run_times": {"this_property": ["Our DFT code, r²SCAN single point with Bader charges (8 atoms, 750 k-points): 54 s on 4 vCPUs (AMD EPYC)."]}}